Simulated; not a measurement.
{"formula": "C3H9AlCl3P", "space_group": "P2_1/m", "property": "phonon spectrum", "method": {"name": "harmonic phonons by finite displacements in r²SCAN+rVV10", "program": "The DFT code for the forces and phonopy 4.13 for the interpolation, with our own scripts for the force constants and sums", "known_error": "In our tests of r²SCAN on insulators without moments, the highest optical frequency at Γ, without any longitudinal shift, was typically 1.3% from the measured one (91 crystals) and the entropy at 298 K 1.2% (62), with nine in ten within about 6 and 4%, but one soft polar mode was 30% too low."}, "notes": ["The force constants are from frozen waves at 8 distinct wavevectors, on a superlattice that is at least 12 Å across.", "The LO–TO splitting is from Born charges and ε∞ found by perturbation theory with r²SCAN.", "The sums over the modes are given whether or not the crystal survives to each temperature, and leave out anharmonicity and thermal expansion.", "The low modes, which move whole molecules or free atoms against one another, weren't tested against measurement.", "An instability between the calculated wavevectors could be missed, as could a weak one to a uniform strain.", "The Debye temperature is that of a Debye spectrum with the same mean frequency, and can lie far from the usual one, which rests on the sound waves.", "The dispersion's lines are in the reciprocal axes of the conventional cell, and run from Γ up to the wave that doubles the primitive cell. A point with * is interpolated, which is least sure for the lowest branches, and can make a real mode imaginary. At ζ = 0 the longitudinal modes have their shift for that direction. Only the lowest and the highest modes are listed, and … stands for the rest.", "Wavevectors q are in the reciprocal axes of the conventional cell.", "The remaining notes are on the crystal's structure and ground state.", "In a crystal of molecules, the gap in r²SCAN+rVV10 was typically 35 to 45% narrower than by G₀W₀ in our tests."], "caution": "Some of these results are doubtful; see the notes after them.", "structure": {"cell": {"a": 6.304, "b": 10.091, "c": 7.616, "beta": 113.31}, "sites": [["Al", "2e", 0.0873, 0.25, 0.0733], ["C", "2e", 0.7654, 0.25, 0.5761], ["C", "4f", 0.2011, 0.1072, 0.7021], ["P", "2e", 0.0599, 0.25, 0.7505], ["H", "2e", 0.7622, 0.25, 0.4318], ["H", "4f", 0.1201, 0.0167, 0.7237], ["H", "4f", 0.1905, 0.1114, 0.5555], ["H", "4f", 0.3236, 0.662, 0.405], ["H", "4f", 0.3819, 0.1066, 0.8013], ["Cl", "2e", 0.7485, 0.25, 0.0738], ["Cl", "4f", 0.2736, 0.0757, 0.2086]], "relaxed_in": "r²SCAN+rVV10", "starting_structure": "a calculated one from the Materials Project"}, "values": {"has_imaginary_modes": null, "highest_frequency_cm-1": 3141, "optical_frequencies_at_gamma_cm-1": [42, 49, 58, 60, 62, 63, 66, 78, 80, 92, 93, 102, 108, 113, 114, 133, 139, 144, 144, 156, 158, 168, 170, 183, 188, 193, 193, 202, 207, 228, 235, 241, 243, 251, 254, 262, 267, 337, 338, 444, 451, 495, 499, 507, 514, 680, 680, 761, 762, 763, 763, 789, 790, 851, 851, 855, 856, 965, 966, 967, 969, 982, 984, 1301, 1302, 1304, 1305, 1319, 1326, 1424, 1429, 1431, 1437, 1440, 1441, 1447, 1448, 1451, 1452, 1452, 1463, 3023, 3024, 3025, 3026, 3035, 3035, 3118, 3118, 3120, 3120, 3126, 3126, 3135, 3135, 3136, 3136, 3140, 3141], "frequencies_at_zone_boundary_cm-1": {"q = (0, 0, 1/2)": [15, 37, 46, 53, 61, 63, 66, 68, 69, 73, 80, 80, 85, 94, 96, 97, 101, 112, 132, 139, 140, 144, 147, 157, 170, 170, 187, 191, 192, 196, 203, 211, 229, 233, 239, 245, 251, 255, 263, 264, 339, 340, 449, 464, 499, 499, 509, 510, 680, 680, 761, 762, 763, 763, 789, 790, 852, 852, 856, 856, 965, 966, 968, 969, 981, 986, 1301, 1302, 1303, 1304, 1320, 1324, 1424, 1428, 1435, 1436, 1439, 1440, 1447, 1448, 1449, 1452, 1454, 1464, 3023, 3023, 3026, 3026, 3035, 3035, 3118, 3119, 3120, 3120, 3126, 3126, 3135, 3135, 3136, 3136, 3140, 3141], "q = (0, 1/2, 0)": [24, 24, 34, 34, 49, 49, 64, 64, 66, 66, 74, 74, 98, 98, 105, 105, 111, 111, 140, 140, 144, 144, 156, 156, 167, 167, 189, 189, 192, 192, 201, 201, 233, 233, 242, 242, 254, 254, 263, 263, 338, 338, 447, 447, 502, 502, 519, 519, 680, 680, 762, 762, 763, 763, 790, 790, 851, 851, 856, 856, 966, 966, 969, 969, 983, 983, 1302, 1302, 1303, 1303, 1323, 1323, 1428, 1428, 1432, 1432, 1441, 1441, 1448, 1448, 1450, 1450, 1459, 1459, 3023, 3023, 3026, 3026, 3035, 3035, 3118, 3118, 3120, 3120, 3126, 3126, 3135, 3135, 3136, 3136, 3141, 3141], "q = (1/2, 1/2, 0)": [33, 33, 39, 39, 56, 56, 58, 58, 69, 69, 75, 75, 104, 104, 106, 106, 114, 114, 132, 132, 137, 137, 152, 152, 170, 170, 187, 187, 192, 192, 199, 199, 235, 235, 246, 246, 254, 254, 262, 262, 338, 338, 450, 450, 504, 504, 517, 517, 680, 680, 761, 761, 764, 764, 791, 791, 849, 849, 856, 856, 965, 965, 969, 969, 985, 985, 1302, 1302, 1305, 1305, 1324, 1324, 1428, 1428, 1430, 1430, 1437, 1437, 1442, 1442, 1456, 1456, 1463, 1463, 3023, 3023, 3026, 3026, 3035, 3035, 3119, 3119, 3120, 3120, 3126, 3126, 3135, 3135, 3136, 3136, 3141, 3141], "q = (1/2, 0, 0)": [35, 38, 44, 46, 46, 47, 54, 60, 66, 73, 76, 77, 93, 101, 110, 114, 114, 118, 130, 131, 136, 137, 150, 153, 171, 172, 184, 186, 188, 189, 202, 209, 230, 237, 244, 249, 252, 253, 263, 263, 337, 338, 448, 451, 500, 508, 509, 524, 680, 680, 761, 762, 764, 764, 791, 791, 849, 849, 856, 856, 966, 966, 966, 973, 984, 985, 1301, 1303, 1304, 1305, 1325, 1325, 1425, 1428, 1432, 1432, 1436, 1437, 1441, 1444, 1451, 1459, 1464, 1464, 3023, 3023, 3026, 3026, 3035, 3035, 3119, 3119, 3120, 3120, 3126, 3126, 3135, 3136, 3136, 3136, 3141, 3141], "q = (1/2, 0, 1/2)": [35, 52, 53, 54, 55, 60, 60, 67, 68, 77, 77, 81, 87, 92, 94, 95, 104, 120, 136, 137, 137, 140, 147, 151, 170, 171, 185, 186, 194, 195, 198, 217, 228, 233, 241, 248, 249, 252, 263, 263, 339, 340, 451, 456, 496, 512, 513, 522, 680, 680, 761, 761, 764, 764, 791, 791, 850, 850, 857, 857, 965, 967, 967, 970, 983, 984, 1301, 1302, 1303, 1308, 1325, 1327, 1424, 1431, 1431, 1432, 1435, 1440, 1441, 1442, 1450, 1460, 1461, 1463, 3023, 3024, 3026, 3026, 3035, 3036, 3118, 3118, 3120, 3120, 3126, 3126, 3135, 3135, 3136, 3136, 3141, 3141], "q = (0, 1/2, 1/2)": [40, 40, 54, 54, 58, 58, 65, 65, 73, 73, 80, 80, 87, 87, 95, 95, 107, 107, 136, 136, 143, 143, 151, 151, 170, 170, 186, 186, 199, 199, 204, 204, 234, 234, 241, 241, 253, 253, 262, 262, 339, 339, 455, 455, 501, 501, 511, 511, 680, 680, 761, 761, 763, 763, 790, 790, 852, 852, 856, 856, 966, 966, 968, 968, 984, 984, 1302, 1302, 1303, 1303, 1322, 1322, 1428, 1428, 1434, 1434, 1440, 1440, 1447, 1447, 1451, 1451, 1460, 1460, 3023, 3023, 3026, 3026, 3035, 3035, 3118, 3118, 3119, 3119, 3126, 3126, 3135, 3135, 3136, 3136, 3141, 3141], "q = (1/2, 1/2, 1/2)": [49, 49, 54, 54, 54, 54, 62, 62, 70, 70, 86, 86, 92, 92, 94, 94, 110, 110, 132, 132, 142, 142, 148, 148, 170, 170, 185, 185, 197, 197, 204, 204, 232, 232, 245, 245, 251, 251, 262, 262, 339, 339, 454, 454, 506, 506, 516, 516, 680, 680, 761, 761, 764, 764, 791, 791, 850, 850, 857, 857, 965, 965, 968, 968, 983, 983, 1302, 1302, 1306, 1306, 1325, 1325, 1429, 1429, 1431, 1431, 1435, 1435, 1443, 1443, 1456, 1456, 1462, 1462, 3023, 3023, 3026, 3026, 3035, 3035, 3118, 3118, 3120, 3120, 3126, 3126, 3135, 3135, 3136, 3136, 3141, 3141]}, "dispersion_cm-1": {"(ζ, 0, 0)": {"ζ = 0": [0, 0, 0, 42, 49, 58, 60, 62, 63, 66, 78, 84, 92, 93, 102, 108, 113, "…", 3136, 3136, 3136, 3141, 3141], "ζ = 1/4*": [20, 26, 42, 45, 51, 53, 57, 60, 62, 65, 74, 81, 93, 96, 106, "…", 3136, 3136, 3136, 3141, 3141], "ζ = 1/2": [35, 38, 44, 46, 46, 47, 54, 60, 65, 73, 76, 77, 93, 101, 110, "…", 3136, 3136, 3136, 3141, 3141]}, "(0, ζ, 0)": {"ζ = 0": [0, 0, 0, 42, 49, 60, 62, 63, 64, 66, 78, 80, 92, 93, 102, 108, 113, "…", 3135, 3136, 3136, 3141, 3141], "ζ = 1/4*": [9, 17, 23, 43, 48, 51, 63, 64, 64, 71, 71, 79, 94, 98, 104, 104, "…", 3135, 3136, 3136, 3141, 3141], "ζ = 1/2": [24, 24, 34, 34, 49, 49, 64, 64, 66, 66, 74, 74, 98, 98, 105, 105, 111, 111, 140, 140, 144, 144, 156, 156, 167, 167, 189, 189, 192, 192, "…", 3120, 3120, 3126, 3126, 3135, 3135, 3136, 3136, 3141, 3141]}, "(0, 0, ζ)": {"ζ = 0": [0, 0, 0, 42, 49, 58, 60, 62, 63, 66, 78, 80, 92, 93, 102, 108, 113, "…", 3135, 3136, 3136, 3141, 3141], "ζ = 1/4*": [11, 24, 43, 45, 56, 59, 63, 64, 65, 72, 75, 80, 87, 94, 96, "…", 3135, 3136, 3136, 3140, 3141], "ζ = 1/2": [15, 37, 46, 53, 61, 63, 66, 68, 69, 73, 80, 80, 85, 94, 96, "…", 3135, 3136, 3136, 3140, 3141]}}, "density_of_states": {"bin_width_cm-1": 200, "percent_of_modes": [30, 12, 6, 8, 10, 0, 6, 12, 0, 0, 0, 0, 0, 0, 0, 18]}, "mean_frequency_cm-1": 1033, "mean_frequency_by_element_cm-1": {"Al": 364, "C": 673, "P": 419, "H": 1589, "Cl": 155}, "debye_temperature_of_the_mean_frequency_K": 1982, "widest_gap_cm-1": 1559, "branch_groups": [{"branches": 18, "range_cm-1": [0, 120], "kinetic_energy_percent": {"Cl": 54, "C": 23}}, {"branches": 8, "range_cm-1": [130, 172], "kinetic_energy_percent": {"Cl": 47, "H": 28, "C": 15}}, {"branches": 6, "range_cm-1": [183, 217], "kinetic_energy_percent": {"H": 46, "C": 23, "Cl": 19}}, {"branches": 6, "range_cm-1": [228, 255], "kinetic_energy_percent": {"H": 48, "C": 29}}, {"branches": 2, "range_cm-1": [262, 267], "kinetic_energy_percent": {"H": 47, "C": 40}}, {"branches": 2, "range_cm-1": [337, 340], "kinetic_energy_percent": {"Cl": 56, "P": 25, "H": 11}}, {"branches": 2, "range_cm-1": [444, 465], "kinetic_energy_percent": {"Al": 57, "Cl": 20}}, {"branches": 4, "range_cm-1": [495, 527], "kinetic_energy_percent": {"Al": 66, "Cl": 33}}, {"branches": 2, "range_cm-1": [680, 681], "kinetic_energy_percent": {"C": 63, "H": 19, "P": 17}}, {"branches": 4, "range_cm-1": [761, 764], "kinetic_energy_percent": {"C": 50, "P": 29, "H": 21}}, {"branches": 2, "range_cm-1": [789, 791], "kinetic_energy_percent": {"H": 84, "C": 15}}, {"branches": 4, "range_cm-1": [849, 857], "kinetic_energy_percent": {"H": 79, "C": 17}}, {"branches": 4, "range_cm-1": [965, 973], "kinetic_energy_percent": {"H": 68, "C": 24}}, {"branches": 2, "range_cm-1": [981, 989], "kinetic_energy_percent": {"H": 64, "C": 22, "P": 13}}, {"branches": 4, "range_cm-1": [1301, 1308], "kinetic_energy_percent": {"H": 82, "C": 18}}, {"branches": 2, "range_cm-1": [1319, 1327], "kinetic_energy_percent": {"H": 83, "C": 17}}, {"branches": 12, "range_cm-1": [1424, 1464], "kinetic_energy_percent": {"H": 96}}, {"branches": 4, "range_cm-1": [3023, 3026], "kinetic_energy_percent": {"H": 97}}, {"branches": 2, "range_cm-1": [3035, 3036], "kinetic_energy_percent": {"H": 97}}, {"branches": 6, "range_cm-1": [3118, 3126], "kinetic_energy_percent": {"H": 91}}, {"branches": 6, "range_cm-1": [3135, 3141], "kinetic_energy_percent": {"H": 91}}], "zero_point_energy_meV_per_atom": 192.2, "vibrational_free_energy_meV_per_atom": {"50 K": 192, "100 K": 189, "200 K": 180, "298 K": 165, "600 K": 96, "1000 K": -35}, "vibrational_entropy_J_per_K_mol_atoms": {"50 K": 2.5, "100 K": 6.2, "200 K": 12.2, "298 K": 16.6, "600 K": 26.7, "1000 K": 36.0}, "isochoric_heat_capacity_J_per_K_mol_atoms": {"50 K": 3.9, "100 K": 7.0, "200 K": 10.1, "298 K": 12.2, "600 K": 16.6, "1000 K": 19.7}, "isochoric_specific_heat_at_298_K_J_per_g_K": 0.991, "mean_on_site_force_constant_N_per_m": {"Al": 264, "C": 755, "P": 520, "H": 221, "Cl": 88}, "rms_displacement_along_one_axis_at_298_K_Å": null, "rms_displacement_along_one_axis_at_0_K_Å": null, "rms_displacement_by_axis_at_298_K_Å": null}, "ground_state": {"method": "r²SCAN+rVV10", "program": "dft", "energy_above_hull_meV_per_atom": 0, "magnetic_order": "none"}, "notes_on_the_results": {"notes": ["The mode of 15 cm⁻¹ at q = (0, 0, 1/2) is within the calculation's noise of zero, and so might be imaginary.", "The optical frequencies at Γ are without the shift of the longitudinal modes, which takes none above the highest.", "The zone's boundary is listed only where a wave doubles the cell. The softest mode there has 46% of its kinetic energy on Cl, 19% on C, 17% on P and 13% on Al, and moves the atoms mostly along b.", "A mode at Γ or on the zone's boundary is too soft, beside the calculation's noise, to be sure of its frequency or that it's real, so the displacements are unsettled and may be far off, and the sums at 50 to 200 K are less sure than the rest."]}, "run_times": {"this_property": ["r²SCAN+rVV10 single point, 250 runs: from 5 s (34 atoms, 32 k-points) to 58 s (68 atoms, 16 k-points) on 16 vCPUs, summing to 77 min.", "r²SCAN DFPT permittivity and Born charges with their ground state (34 atoms, 24 k-points, further k-points of its own for the field's response): 12 s on 16 vCPUs (Intel Xeon).", "phonopy, phonon spectrum and thermal properties from given force constants (34 atoms): 11 s on 4 vCPUs (AMD EPYC).", "phonopy, phonon density of states from given force constants (34 atoms): 4 s on 4 vCPUs (AMD EPYC).", "phonopy, phonon dispersion from given force constants (34 atoms): 2 s on 4 vCPUs (AMD EPYC).", "Together these used 21 vCPU-hours."]}}